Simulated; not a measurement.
{"formula": "Ba6NiRh", "space_group": "R-3", "property": "relaxed structure and formation energy", "method": {"name": "r²SCAN", "program": "dft", "known_error": "On magnetic metals in our tests, it missed measured formation enthalpies by 0.08 eV per atom and volumes by 2% on average. Its competing phases and elements may have used any of our builds. Put on one zero, their energies agreed within 0.13 meV per atom in nine of ten, but about one magnetic run in fifty ended in another state."}, "notes": ["A learned potential took the relaxation's first steps, and DFT finished it. No distortion of lower symmetry was looked for, except any that an order of spins or orbitals brings, so the crystal may be unstable against one.", "The hull is built from a list of measured and predicted phases of these elements, in the same method. Most of those were relaxed by a learned potential and then loosely by DFT, which in a few left the potential's cell as it was.", "In our tests the cohesive energies of 22 transition metals missed by 0.4 eV per atom on average, and a compound carries its elements' errors in proportion.", "The states at the Fermi level are averaged over about 0.1 eV.", "The formation energy is relative to bcc Ba, ferromagnetic fcc Ni and fcc Rh.", "Our list of phases has no other structure of this formula, so none was compared.", "r²SCAN can give a metal moments that are too large, or that the real one lacks, and can choose the wrong order."], "caution": "Some of these results are doubtful; see the notes after them.", "structure": {"cell": {"a": 7.709, "c": 22.139}, "sites": [["Ba", "18f", 0.0032, 0.3511, 0.2491], ["Ni", "3a", 0, 0, 0], ["Rh", "3b", 0, 0, 0.5]], "relaxed_in": "r²SCAN", "before_relaxation": {"source": "a calculated one from the Alexandria database", "space_group": "R-3", "cell": {"a": 7.777, "c": 22.163}, "sites": [["Ba", "18f", 0.0021, 0.3491, 0.2493], ["Ni", "3a", 0, 0, 0], ["Rh", "3b", 0, 0, 0.5]]}}, "values": {"formation_energy_eV_per_atom": -0.073, "energy_above_hull_meV_per_atom": 69, "cohesive_energy_eV_per_atom": 2.86, "band_gap_eV": 0.0, "states_at_fermi_level_per_eV_per_atom": 0.54, "unenhanced_sommerfeld_coefficient_mJ_per_K2_per_mol_of_atoms": 1.27, "density_g_per_cm3": 4.31, "volume_Å3_per_atom": 47.47, "magnetic_order": "ferromagnetic", "kind_of_order_is_decided_in_this_method": false, "net_moment_μB_per_formula_unit": 1.05, "dimensions_of_bonding": 3, "is_polar": false, "nearest_neighbours_Å": {"Ba–Rh": 3.09, "Ba–Ni": 3.14}, "neighbours": {"Ba": "1 Rh at 3.09 Å and 1 Ni at 3.14 Å (Rh–Ba–Ni 136°)", "Ni": "6 Ba at 3.14 Å [octahedron]", "Rh": "6 Ba at 3.09 Å [octahedron]"}, "lowest_mixture_of_other_formulas": [{"formula": "Ba6Rh", "space_group": "Pnma", "share_of_atoms": 0.875, "formation_energy_eV_per_atom": -0.163, "structure_is_from": "Alexandria"}, {"formula": "Ni", "share_of_atoms": 0.125}], "energy_above_that_mixture_meV_per_atom": 69}, "notes_on_the_results": {"notes": ["The magnetic order is undecided, since the lowest states are too close to rank with confidence."]}, "run_times": {"relaxation_and_ground_state": ["The learned potential PET-OMat, first guess at the structure, which DFT may not use (8 atoms): 8 s on 4 vCPUs (AMD EPYC).", "r²SCAN single point, 6 runs (8 atoms): from 9 s (98 k-points, light settings) to 38 s (128 k-points, spin-polarised, light settings) on 4 vCPUs (Intel Xeon), summing to 2.4 min.", "r²SCAN single point, 3 runs (16 atoms, spin-polarised, light settings): from 65 s (64 k-points) to 94 s (54 k-points) on 16 vCPUs (Intel Xeon), summing to 4.0 min.", "r²SCAN relaxation, 4 runs (8 atoms): from 9 s (100 k-points, 5 steps) to 94 s (245 k-points, spin-polarised, 4 steps) on 16 vCPUs (Intel Xeon), summing to 2.8 min.", "r²SCAN single point with band energies (8 atoms, 245 k-points, bands at 112 k-points, spin-polarised): 83 s on 16 vCPUs (Intel Xeon).", "Together these used 2.4 vCPU-hours."]}}